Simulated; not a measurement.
{"step": "CH4* → CH3* + H*", "covered_by": "CH3*, 14 in the cell, or 8.9 a nm²", "face": "IrSi(011)", "about": "Part of a network of reactions for the thermal atomic layer deposition of IrSi on itself. The slab was cut from the crystal at rev-vdW-DF2's lattice (a = 5.556, b = 3.295, c = 6.265 Å), and is 7.4 Å thick, with its lowest 50% of atoms held and Si outermost. In rev-vdW-DF2 it had the lowest surface energy, by only 1 to 3%, of 38 endings of 9 low-index faces that aren't polar, each in its smallest cell, at chemical potentials midway between those of the film's equilibria with its two neighbouring solids. In rev-vdW-DF2's tests of this slab with Cl, CO and an adatom, a finer k-mesh than the energies' moved an energy of adsorption by up to 0.03 eV (1.6%), and more held layers by 0.07 eV (4.1%), where the percentages are of those energies' mean size.", "method": "Plane-wave PAW DFT in our DFT code. rev-vdW-DF2 made the structures and vibrations, from starts that learned potentials proposed, and r²SCAN+rVV10, optB88-vdW and RPBE are single points on those structures. optB88-vdW is close kin to rev-vdW-DF2, so their agreement shows little. RPBE has no dispersion, so it binds large fragments too weakly, to the slab and to each other. A star marks what is adsorbed. Energies are electronic, with no zero-point energy unless they say so. PET-MAD ran with D3 dispersion. The slab is Ir48Si48, with its lowest 48 atoms held, in a cell of 1.57 nm² by 25 Å, with a dipole correction. Its k-mesh is 2×2 shifted for structures and 2×2 shifted for energies, which are extrapolated from a Gaussian smearing of 0.2 eV. Each energy had a search for lower electronic states. rev-vdW-DF2's also tested for a magnet, and the other methods have spin only where it found one. In a bond or a structure the slab's atoms are marked (s) and the layer's (l), and z is from the slab's highest atom under the layer alone. Atoms count as bonded within 1.22 times the sum of their covalent radii plus 0.1 Å, and hollows of different stacking aren't told apart. Wavenumbers are with the slab held still, so by the reduced mass the stretch of a bond to one of its atoms is too low, by up to about half where that atom is much the lighter. The layer is held still too, so the stretch of a heavy atom's bond to one of its light atoms can be several times too low. The layer's copies are spectators, and whatever the equation names is added to them. Every structure has that same count, which stay whole on the slab but are arranged anew, and its energy is taken against the layer alone, as its own search arranged it, which needn't be the lowest way. What is added can squeeze the spectators into the rest of a small cell, which can cost more than on a wide face at this coverage. Only a metal atom that is added, bare or in a complex, may bond to spectators, and not if one of its ligands is their like. Any other bond to one counts as another species, and so as another step. Whether such a layer would form, or last at a process's temperature, isn't tested here. Each reactant and product is at its lowest found, in a cell of its own with the whole layer.", "the_layer_alone_in_rev-vdW-DF2": {"copies_by_their_bonds": {"C to 1 Si": 8, "C to 1 Ir": 6}}, "search": "The learned potential PET-MAD began 18 scans and 40 guesses with the bonds half made, tried tops in 112 further arrangements of the spectators, and refined the lowest. DFT tried 3 of its lowest paths, and a lower one may exist. Moves between sites, of the spectators too, are taken to be faster than the step.", "known_errors": ["Against 15 barriers of small molecules on Ru, Rh, Ir and NiAl, derived from measurements (three are those of functionals that match molecular beams, one of them RPBE), the mean absolute error was 0.41 eV (46% of the mean size) in rev-vdW-DF2, 0.50 (55%) in r²SCAN+rVV10, 0.35 (39%) in optB88-vdW and 0.16 (18%) in RPBE. On average rev-vdW-DF2 put the 7 from the gas 0.56 eV (77%) too low, the 5 splittings on the surface 0.29 eV (31%) too low and the 3 recombinations 0.28 eV (22%) too high. In rev-vdW-DF2, 29 differences between them of over 0.2 eV (0.87 on average) were 58% off, and 86% had the right sign. So rev-vdW-DF2 missed our pass mark (0.2 eV and 25%, with differences under 50% off and 85% right in sign). RPBE met it. Trends between faces are barely tested. No measured case had a halogen, a precursor or a large ligand, or was on Mo or a silicide.", "That check is of clean faces. Among spectators only two values were checked, water's binding among O on Ru and CO's barrier to burning among O on Rh (with 0.44 of a layer, against the measured 0.5), and the mean absolute error was 0.18 eV (20% of the mean size) in rev-vdW-DF2, 0.33 (37%) in r²SCAN+rVV10, 0.18 (21%) in optB88-vdW and 0.27 (30%) in RPBE. These are too few for a pass.", "A lower arrangement may exist. A fragment that is no step's reactant has seldom had such a start.", "Of 161 random states and tops on covered faces, a search twice as long from another seed found one lower by over 0.1 eV for 29 (18%), by 1.12 eV at most, and only a higher one for 25. It found one for 1 of the 2 that had none.", "In 14 random cases with no spin in the narrower cells, VASP's r²SCAN+rVV10 gave the saddles' heights over their two ends within 0.008 eV of this program's on average (1.0% of their mean size), and 0.04 eV at worst."], "outcome": "The top is a saddle that was converged on DFT's forces, with a negative curvature along its mode. DFT relaxations from its two sides gave the structures before and after it. Those could stop at 0.05 eV/Å, so either may be a shelf and no true minimum.", "top_above_the_reactants_eV": {"covered": {"rev-vdW-DF2": 1.9, "r²SCAN+rVV10": 1.88, "optB88-vdW": 2.02, "RPBE": 2.7, "range": "0.82 eV, 39% of their mean size (0.14 eV without RPBE)"}, "clean": {"rev-vdW-DF2": 1.06, "r²SCAN+rVV10": 0.95, "optB88-vdW": 1.22, "RPBE": 1.27}}, "top_above_the_free_molecule_eV": {"covered": {"rev-vdW-DF2": 1.77, "r²SCAN+rVV10": 1.74, "optB88-vdW": 1.84, "RPBE": 2.76, "range": "1.02 eV, 50% of their mean size (0.10 eV without RPBE)", "signs": "agree"}, "clean": {"rev-vdW-DF2": 0.91, "r²SCAN+rVV10": 0.76, "optB88-vdW": 1.03, "RPBE": 1.36}}, "top_above_the_products_eV": {"covered": {"rev-vdW-DF2": 1.4, "r²SCAN+rVV10": 1.61, "optB88-vdW": 1.37, "RPBE": 1.32, "range": "0.29 eV, 20% of their mean size (0.24 eV without RPBE)"}, "clean": {"rev-vdW-DF2": 1.52, "r²SCAN+rVV10": 1.65, "optB88-vdW": 1.56, "RPBE": 1.52}}, "reaction_energy_eV": {"covered": {"rev-vdW-DF2": 0.5, "r²SCAN+rVV10": 0.27, "optB88-vdW": 0.66, "RPBE": 1.38, "range": "1.11 eV, 158% of their mean size (0.39 eV without RPBE)", "signs": "agree"}, "clean": {"rev-vdW-DF2": -0.45, "r²SCAN+rVV10": -0.71, "optB88-vdW": -0.34, "RPBE": -0.25}}, "rise_of_the_top_from_the_clean_face_eV": {"r²SCAN+rVV10": 0.99, "optB88-vdW": 0.81, "RPBE": 1.4, "signs": "agree"}, "rates": {"about": "By transition-state theory, at kT/h over the highest in free energy of the top and the two sides, with no tunnelling, diffusion or count of equivalent paths. Where two fragments meet, a constant is per site, and is to be multiplied by both coverages. The adsorbate's atoms vibrate harmonically on a rigid slab, with imaginary modes and those under 50 cm⁻¹ raised to that, which understates the entropy of what is loosely bound. They leave out the layer's own vibrations and the entropy of its arrangements.", "°C": [200, 300, 400], "forward": {"rev-vdW-DF2_zero_point_change_to_the_top_eV": -0.07, "rev-vdW-DF2_prefactor_over_the_top_at_300_°C_per_s": "2.8e+09", "log10_rate_constant_per_s": {"rev-vdW-DF2": [-9.9, -6.6, -4.3], "r²SCAN+rVV10": [-9.8, -6.5, -4.2], "optB88-vdW": [-11.3, -7.7, -5.2], "RPBE": [-18.5, -13.7, -10.3], "range": [8.7, 7.2, 6.1], "range_without_RPBE": [1.5, 1.2, 1.0]}}, "backward": {"rev-vdW-DF2_zero_point_change_to_the_top_eV": -0.06, "rev-vdW-DF2_prefactor_over_the_top_at_300_°C_per_s": "1.0e+13", "log10_rate_constant_per_s": {"rev-vdW-DF2": [-1.3, 1.2, 3.0], "r²SCAN+rVV10": [-3.6, -0.6, 1.4], "optB88-vdW": [-0.9, 1.5, 3.3], "RPBE": [-0.4, 2.0, 3.7], "range": [3.2, 2.6, 2.3], "range_without_RPBE": [2.7, 2.1, 1.9]}}, "from_the_gas": {"about": "Of an ideal gas that is trapped at every collision, and then either leaves or takes this step, on 15 sites a nm². It assumes a free way to where the path begins, which may be a ready hole in the layer, so the real chance may be orders of magnitude lower.", "collisions_per_site_and_s_at_10_Pa": [20000.0, 18000.0, 17000.0], "log10_chance_per_collision_if_the_way_in_is_free": {"rev-vdW-DF2": [-21.5, -18.2, -15.9], "r²SCAN+rVV10": [-21.2, -18.0, -15.7], "optB88-vdW": [-22.3, -18.9, -16.4], "RPBE": [-32.0, -26.9, -23.3], "range": [10.8, 8.9, 7.6], "range_without_RPBE": [1.1, 0.9, 0.7]}}}, "in_rev-vdW-DF2": {"apart": {"CH4*": "it lies clear of the slab", "CH3*": "C to 1 Ir", "H*": "H to 1 Ir"}, "along_the_path": {"before": {"eV_against_the_top_on_the_structures_mesh": -1.77, "parting_C1–H2_Å": 1.1, "bonded": "it lies clear of the slab"}, "top": {"eV_against_the_top_on_the_structures_mesh": 0.0, "parting_C1–H2_Å": 1.45, "bonded": "C to 1 Ir; H to 2 Ir"}, "after": {"eV_against_the_top_on_the_structures_mesh": -0.17, "parting_C1–H2_Å": 1.94, "bonded": "C to 1 Ir; H to 2 Ir"}}, "at_the_top": {"bonds_to_the_slab_Å": {"C1–Ir(s)": [2.33], "H2–Ir(s)": [1.74, 1.94]}, "own_bonds_Å": {"C1–H3": 1.1, "C1–H4": 1.08, "C1–H5": 1.09}, "bader_charge_e": -0.0, "bader_charges_e": {"C1": -0.16, "H2": 0.05, "H3": 0.02, "H4": 0.06, "H5": 0.02}, "work_function_eV": {"the_layer_alone": 4.3, "with_it": 4.17}, "wavenumbers_cm-1": "710i 257 287 390 418 469 846 889 1168 1388 1417 1556 2966 3104 3178", "to_the_nearest_spectators_Å": ["H5–H(l) 1.78", "H3–H(l) 2.08", "H5–H(l) 2.11"], "structure_Å": "C1 0.00 0.00 1.42; H2 -0.86 0.08 0.25; H3 -0.96 -0.16 1.93; H4 0.72 -0.69 1.85; H5 0.31 1.03 1.55; Ir(s) 0.35 -0.57 -0.82; Ir(s) -2.34 0.41 -0.97; H(l) 1.17 2.54 1.15; H(l) -2.17 -1.62 1.08; H(l) -1.08 2.41 2.34"}}, "run_times": ["a search for a fragment's layers with the learned potential PET-MAD (176 atoms): 4,402 s on 16 vCPUs (AMD EPYC).", "anneals by molecular dynamics, and relaxations with a learned potential, and not DFT (152 atoms): 132 s on one shared H100.", "relaxations with a learned potential, and not DFT (152 atoms): 1 s on one shared H100.", "rev-vdW-DF2 relaxation of a slab in our DFT code, 5 runs (152 atoms): 154 to 373 s each on 16 vCPUs (AMD EPYC).", "rev-vdW-DF2 single point on a slab in our DFT code, with a search for lower electronic states, 3 runs (152 to 157 atoms): 36 to 368 s each on 16 vCPUs (AMD EPYC).", "a search for a fragment's poses with the learned potential PET-MAD (101 atoms): 152 s on 16 vCPUs (AMD EPYC).", "a search for a step's saddles with the learned potential PET-MAD, 2 runs (101 to 157 atoms): 1,273 to 3,032 s each on 16 vCPUs (AMD EPYC, Intel Xeon).", "a search for a fragment's poses among spectators with the learned potential PET-MAD (157 atoms): 405 s on 16 vCPUs (AMD EPYC).", "rev-vdW-DF2 search for a saddle and its ends in our DFT code, with the learned potential PET-MAD choosing the steps (157 atoms): 1,504 s on 16 vCPUs (Intel Xeon).", "r²SCAN+rVV10 single point on a slab in our DFT code, with a search for lower electronic states, 2 runs (152 to 157 atoms): 183 to 242 s each on 16 vCPUs (AMD EPYC).", "optB88-vdW single point on a slab in our DFT code, with a search for lower electronic states, 2 runs (152 to 157 atoms): 35 to 72 s each on 16 vCPUs (AMD EPYC).", "RPBE single point on a slab in our DFT code, with a search for lower electronic states, 2 runs (152 to 157 atoms): 44 to 51 s each on 16 vCPUs (AMD EPYC, Intel Xeon).", "rev-vdW-DF2 force constants of an adsorbate by finite differences in our DFT code (157 atoms): 1,813 s on 16 vCPUs (Intel Xeon)."]}